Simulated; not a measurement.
{"formula": "Ag2MnGeS4", "space_group": "I-4", "property": "surface energy and band edges", "of": {"face": "(1 1 0)", "termination": "half a plane of S, with half a plane of AgMn at 0.21 Å, half a plane of S at 0.41 Å and S at 2.15 Å beneath it as cut"}, "method": {"name": "r²SCAN on a slab, with HSE06 for the band edges that are marked so", "program": "dft"}, "notes": ["The cut isn't flat, but goes round some atoms.", "The cut breaks 4.6 Ag–S (2.54 to 2.58 Å), 2.3 Ge–S (2.23 Å) and 2.3 Mn–S (2.41 Å) bonds per nm², for the two new faces together.", "The slab is bare and stoichiometric. A learned potential (PET-OMat) chose its cut and starting positions, from which r²SCAN relaxed it, with its middle held.", "The remaining notes are on the crystal's structure and ground state.", "r²SCAN can choose the wrong magnetic order, or give one to a crystal that really has none."], "caution": "Some of these results are doubtful; see the notes after them.", "structure": {"cell": {"a": 5.735, "c": 10.742}, "sites": [["Ag", "2a", 0, 0, 0], ["Ag", "2c", 0, 0.5, 0.25], ["Mn", "2b", 0, 0, 0.5], ["Ge", "2d", 0, 0.5, 0.75], ["S", "8g", 0.2147, 0.2654, 0.6301]], "relaxed_in": "r²SCAN", "starting_structure": "a calculated one, made by putting other elements into a structure from the Materials Project or the Crystallography Open Database and relaxing it with the learned potential PET-OMat", "slab": {"atoms": 80, "thickness_A": 20.3, "surface_cell": {"a": 8.11, "b": 10.74, "gamma": 90.0}}}, "values": {"surface_energy_J_per_m2": null, "ionisation_energy_eV": null, "electron_affinity_eV": null}, "ground_state": {"method": "r²SCAN", "program": "dft", "energy_above_hull_meV_per_atom": 0, "magnetic_order": "antiferromagnetic"}, "notes_on_the_results": {"notes": ["The slab, or the cell that it's set against, may not have kept the crystal's state of spins and orbitals, since the slab has under a quarter of that cell's gap. So its figures are unreliable, and none is given as a value.", "The remaining notes are on the crystal's structure and ground state.", "Without a U, the gap in r²SCAN of a compound with moments on an open d shell can be several times too narrow."], "on_the_method": {"known_error": "None applies, since it gives no value."}}, "run_times": {"this_property": ["The learned potential PET-OMat, first guess at the structure, which DFT may not use (16 atoms): 9 s on 4 vCPUs (AMD EPYC).", "The learned potential PET-OMat, screening and relaxations of candidate slabs, 6 runs: from 61 s (at most 96 atoms, 1 face) to 8.6 min (at most 96 atoms, 13 faces) on 16 vCPUs, summing to 16 min.", "r²SCAN single point, 21 runs (spin-polarised): from 34 s (32 atoms, 16 k-points, cell with vacuum) to 31 min (96 atoms, 35 k-points, cell with vacuum) on 16 vCPUs, summing to 2.0 h.", "r²SCAN single point, 6 runs (16 atoms, spin-polarised): from 21 s (36 k-points) to 55 s (108 k-points) on 4 vCPUs, summing to 3.6 min.", "r²SCAN single point (48 atoms, 12 k-points, spin-polarised, cell with vacuum): 5 s on one H100 GPU.", "r²SCAN single point, 2 runs (128 atoms, 25 k-points, spin-polarised, cell with vacuum): 20 to 22 min each on 32 vCPUs (Intel Xeon).", "r²SCAN relaxation in a fixed cell, 4 runs (spin-polarised, cell with vacuum): from 60 s (48 atoms, 4 k-points, 9 steps) to 5.3 min (80 atoms, 9 k-points, 6 steps) on 16 vCPUs, summing to 10 min.", "r²SCAN single point with band energies, 2 runs (80 atoms, bands at 17 k-points, spin-polarised, cell with vacuum): 5.6 min (6 k-points) and 7.9 min (12 k-points) on 16 vCPUs (AMD EPYC).", "r²SCAN single point with band energies (16 atoms, 18 k-points, bands at 1 k-point, spin-polarised): 18 s on 4 vCPUs (AMD EPYC).", "HSE06 single point with band energies (16 atoms, 18 k-points, bands at 4 k-points, spin-polarised): 68 s on 16 vCPUs (Intel Xeon).", "HSE06 single point, 2 runs (48 atoms, 4 k-points, spin-polarised, cell with vacuum): 3.5 to 7.8 min each on 16 vCPUs.", "Together these used 69 vCPU-hours and 5 s of an H100.", "These runs were for 9 cuts of its faces together."]}}